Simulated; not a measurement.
{"formula": "LiNiNp2S5", "space_group": "Cmc2_1", "property": "relaxed structure and formation energy", "method": {"name": "r²SCAN", "program": "dft", "known_error": "On compounds of Pa to Cm in our tests, with or without rVV10, it missed over 50 measured formation enthalpies by 0.07 to 0.08 eV per atom and 147 volumes by 2.2% on average."}, "notes": ["A learned potential took the relaxation's first steps, and DFT finished it. No distortion of lower symmetry was looked for, except any that an order of spins or orbitals brings, so the crystal may be unstable against one.", "The values with spin–orbit coupling rest on a further run, with no atom moved and the spins started along c. All the others leave it out. With Pa to Cm we haven't tested the coupling's effect on the formation energy against measurement, and it can differ much between functionals and between programs.", "The hull is built from a list of measured and predicted phases of these elements, in the same method. Most of those were relaxed by a learned potential and then loosely by DFT, which in a few left the potential's cell as it was.", "In our tests the cohesive energies of 22 transition metals missed by 0.4 eV per atom on average, and a compound carries its elements' errors in proportion.", "In our tests the cohesive energies of Th to Cm missed by up to 1 eV per atom.", "The states at the Fermi level are averaged over about 0.1 eV.", "A label such as Np1 counts that element's sites, in the structure's order.", "The formation energy is relative to bcc Li, ferromagnetic fcc Ni, α-Np and orthorhombic S₈.", "Our list of phases has no other structure of this formula, so none was compared.", "A partly filled 5f shell has several states in r²SCAN, and a calculation can end in one that is up to 0.1 eV per atom above the lowest, with another gap and another ranking of the magnetic orders.", "The moments on neptunium are the spins alone, without the orbital moment, which opposes the spin and is usually as large or larger. The real moments on neptunium, and their order, may be quite different, or they may vanish.", "Neptunium has no stable isotope, so this crystal is radioactive.", "r²SCAN puts the filled 5f levels of neptunium too high and the empty ones too low, which can close a gap, and then makes its magnetic order unreliable.", "Without a U, r²SCAN can turn an insulating sulfide or selenide with moments into a metal, as r²SCAN did GaV₄S₈ in our tests, though most such metals had no gap in HSE06 either.", "r²SCAN can give a metal moments that are too large, or that the real one lacks, and can choose the wrong order."], "structure": {"cell": {"a": 3.865, "b": 15.922, "c": 11.281}, "sites": [["Li", "4a", 0, 0.1874, 0], ["Ni", "4a", 0, 0.4438, 0.4015], ["Np", "4a", 0, 0.127, 0.3055], ["Np", "4a", 0, 0.1248, 0.6659], ["S", "4a", 0, 0.0192, 0.9791], ["S", "4a", 0, 0.3046, 0.6516], ["S", "4a", 0, 0.3141, 0.3263], ["S", "4a", 0, 0.3425, 0.9862], ["S", "4a", 0, 0.4962, 0.7257]], "relaxed_in": "r²SCAN", "before_relaxation": {"source": "a calculated one from the Alexandria database", "left_out_as_compressed": true, "compared_with": "the relaxed cell, which is over 3% larger"}}, "values": {"formation_energy_eV_per_atom": -1.557, "energy_above_hull_meV_per_atom": 59, "cohesive_energy_eV_per_atom": 4.86, "band_gap_eV": 0.0, "states_at_fermi_level_per_eV_per_atom": 0.44, "unenhanced_sommerfeld_coefficient_mJ_per_K2_per_mol_of_atoms": 1.03, "density_g_per_cm3": 6.7, "volume_Å3_per_atom": 19.28, "magnetic_order": "ferrimagnetic", "kind_of_order_is_decided_in_this_method": true, "net_moment_μB_per_formula_unit": 5.23, "formation_energy_with_spin_orbit_eV_per_atom": -1.527, "band_gap_with_spin_orbit_eV": 0.0, "states_at_fermi_level_with_spin_orbit_per_eV_per_atom": 0.47, "dimensions_of_bonding": 3, "is_polar": true, "nearest_neighbours_Å": {"Ni–S": 2.2, "Li–S": 2.47, "Np–S": 2.82}, "neighbours": {"Li": "6 S at 2.47 to 2.75 Å [LiS₆ octahedron, uneven bonds, angles 86 to 97°]", "Ni": "4 S (3 at 2.20 and 1 at 2.23 Å) [NiS₄, with angles of 93, 104, 113 and 123°]", "Np1 and Np2": "8 S at 2.82 to 3.11 Å", "S1": "2 Ni at 2.20 Å (123° apart), 1 Li at 2.69 Å and 2 Np at 3.04 and 3.11 Å", "S2": "2 Li at 2.58 Å and 3 Np (2 at 2.82 and 1 at 2.87 Å)", "S3": "1 Ni at 2.23 Å, 2 Li at 2.75 Å and 3 Np (2 at 2.82 and 1 at 2.99 Å)", "S4": "1 Li at 2.47 Å and 4 Np at 2.85 Å", "S5": "1 Ni at 2.20 Å and 4 Np (2 at 2.89 and 2 at 2.90 Å)"}, "shortest_distances_of_other_pairs_Å": {"Li–Ni": 3.05, "Ni–Np": 3.46, "Li–Np": 3.58, "Li–Li": 3.87, "Ni–Ni": 3.87, "Np–Np": 3.87}, "lowest_mixture_of_other_formulas": [{"formula": "Np3S5", "space_group": "Pnma", "share_of_atoms": 0.444, "formation_energy_eV_per_atom": -2.105, "structure_is_from": "the Materials Project"}, {"formula": "Li2NpS3", "space_group": "Cmmm", "share_of_atoms": 0.333, "formation_energy_eV_per_atom": -1.715, "structure_is_from": "our own calculations"}, {"formula": "NiS", "space_group": "P6_3/mmc", "share_of_atoms": 0.222, "formation_energy_eV_per_atom": -0.486}], "energy_above_that_mixture_meV_per_atom": 59}, "notes_on_the_results": {"notes": ["Through its 6 S, Li shares edges with 2 Li, 2 Ni and 6 Np, and corners with 6 Np. Through its 4 S, Ni shares edges with 2 Li and 4 Np, and corners with 2 Ni (Ni–S–Ni 123°) and 3 Np. Through its 8 S, Np1 shares faces with 3 Np, edges with 3 Li, 2 Ni and 3 Np, and corners with 3 Li, 1 Ni and 4 Np. Through its 8 S, Np2 shares faces with 3 Np, edges with 3 Li, 2 Ni and 3 Np, and corners with 3 Li, 2 Ni and 4 Np."]}, "run_times": {"relaxation_and_ground_state": ["The learned potential PET-OMat, first guess at the structure, which DFT may not use (18 atoms): 7 s on 4 vCPUs (Intel Xeon).", "r²SCAN single point (18 atoms, 24 k-points, spin-polarised): 5.9 min on 4 vCPUs (Intel Xeon).", "r²SCAN single point, 39 runs (spin-polarised): from 2.0 min (18 atoms, 120 k-points, light settings) to 26 min (36 atoms, 72 k-points, light settings) on 16 vCPUs, summing to 6.5 h.", "r²SCAN relaxation, with its SCF unconverged (18 atoms, 144 k-points, spin-polarised, 1 step): 12 min on 16 vCPUs (Intel Xeon).", "r²SCAN relaxation, 3 runs (spin-polarised): from 25 min (36 atoms, 60 k-points, 8 steps) to 38 min (18 atoms, 144 k-points, 10 steps) on 16 vCPUs (Intel Xeon), summing to 92 min.", "r²SCAN single point, with its SCF unconverged, 2 runs (spin-polarised, light settings): 3.9 min (18 atoms, 120 k-points) and 11 min (36 atoms, 72 k-points) on 16 vCPUs (Intel Xeon).", "r²SCAN single point with band energies (18 atoms, 324 k-points, bands at 150 k-points, spin-polarised): 3.0 min on 16 vCPUs (AMD EPYC).", "r²SCAN single point with density of states (18 atoms, 81 k-points, 648-point k-mesh for the density of states, spin-polarised): 76 s on 16 vCPUs (AMD EPYC).", "r²SCAN+SOC single point with density of states (18 atoms, 81 k-points, 648-point k-mesh for the density of states): 19 min on 16 vCPUs (Intel Xeon).", "Together these used 143 vCPU-hours."]}}